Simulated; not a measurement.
{"formula": "Sr3In2P4", "space_group": "C2/c", "property": "spin–orbit splittings at the band edges", "method": {"name": "r²SCAN with spin–orbit coupling", "program": "dft", "known_error": "In our tests on 11 semiconductors with no atom heavier than tellurium, r²SCAN's split-off energies were typically 5% under the measured ones (in Carrier and Wei, arXiv:cond-mat/0403409), while its gaps are usually too narrow, and its spin splittings have had only one test against measurement (Sakano et al., arXiv:1205.3005)."}, "notes": ["The bands, and so the gap, were made self-consistent with spin–orbit coupling, with no atom moved.", "The crystal has an inversion, which with time reversal keeps every level twofold, so no band's spins are split.", "Coordinates of k are in the reciprocal axes of the conventional cell.", "The remaining notes are on the crystal's structure and ground state.", "The gap in r²SCAN+rVV10 is typically 20 to 30% too narrow, by our tests."], "caution": "The crystal's structure or ground state is in some doubt; see the notes after the results.", "structure": {"cell": {"a": 13.418, "b": 10.525, "c": 6.864, "beta": 91.31}, "sites": [["Sr", "4e", 0, 0.0992, 0.25], ["Sr", "8f", 0.1209, 0.3719, 0.9664], ["In", "8f", 0.2024, 0.1233, 0.5933], ["P", "8f", 0.1106, 0.3307, 0.4746], ["P", "8f", 0.1534, 0.0908, 0.9451]], "relaxed_in": "r²SCAN+rVV10", "starting_structure": "a calculated one from the Open Quantum Materials Database"}, "values": {"r²SCAN_gap_without_the_coupling_eV": 1.51, "r²SCAN_gap_with_the_coupling_eV": 1.5, "valence_top_at": "Γ", "conduction_bottom_at": "near k = (0.38, 0, −0.02)", "valence_spin_splitting_meV": 0, "valence_spin_splitting_coefficient_α_eV_Å": 0, "conduction_spin_splitting_meV": 0, "conduction_spin_splitting_coefficient_α_eV_Å": 0}, "ground_state": {"method": "r²SCAN+rVV10", "program": "dft", "energy_above_hull_meV_per_atom": 16, "magnetic_order": "none"}, "notes_on_the_results": {"notes": ["Without the coupling, neither edge is a threefold level that lies clear of the other bands, so no split-off energy is given.", "The remaining notes are on the crystal's structure and ground state.", "The crystal lies 16 meV per atom above another structure of this formula, one from the Materials Project in space group Pnnm."]}, "run_times": {"this_property": ["r²SCAN single point (18 atoms, 24 k-points): 13 s on 4 vCPUs (AMD EPYC).", "r²SCAN single point (18 atoms, 90 k-points): 10 s on 16 vCPUs (AMD EPYC).", "r²SCAN single point with band energies (18 atoms, 24 k-points, bands at 64 k-points): 12 s on 16 vCPUs (AMD EPYC).", "r²SCAN single point with band energies, 2 runs (18 atoms, 24 k-points, bands at 15 k-points): 19 s each on 4 vCPUs (AMD EPYC).", "r²SCAN+SOC single point with band energies (18 atoms, 24 k-points, with a search for the band edges over many further k-points): 18 s on 16 vCPUs (AMD EPYC).", "Together these used 14 vCPU-minutes."]}}